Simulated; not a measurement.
{"formula": "FeP4O11", "space_group": "P2_1/c", "property": "orbital make-up of the electronic states", "method": {"name": "r²SCAN+U (U = 2.5 eV on Fe), with Löwdin's projections of the states", "program": "our DFT code", "known_error": "In our tests on eleven compounds of Cr to Ni, VASP's U, which acts on other orbitals than our DFT code's, gave the d states 1 to 9 points more of the valence edge, in one made the lowest empty state another band's, and moved the d states' centre up by up to 0.4 eV and the anion's p down by up to 0.6 in the five where those were compared, while another choice of orbitals often changes a share by 10 to 60% of itself."}, "notes": ["Our DFT code projects the states on free atoms' orbitals, made orthogonal by Löwdin's method, and our own script averages over energy, so counts and shares are approximate.", "A shell's centre is the mean energy of the middle 80% of its filled states, over all its element's atoms, and its marks are the means around their 10% and 90% points. Its count includes its share of the bonds, so a formally empty shell has one too.", "Energies are from the valence-band top, and states are counted down to −12 eV. A shell may have gaps between its marks, so its centre is a mean and needn't be a level. Weight in a distant band can pull a mark far out, and the centre too.", "The U lowers the filled states of the shell that it acts on and raises the empty ones, so these figures depend on its size.", "The shares of the highest filled and the lowest empty state are means over any states that are degenerate with them. Those within 0.3 eV can differ, since a flatter band nearby can outweigh that state.", "The rest of the states lies in shells that aren't named, such as most elements' outer s, or in no orbital, as between the atoms. At the lowest empty state it is so large that the named shells are a poor description. Most metals' empty p shells aren't projected on, so their neighbours' counts and shares take in part of that weight.", "The remaining notes are on the crystal's structure and ground state.", "In our tests on oxides, the gap in r²SCAN with a U missed measured ones by 0.5 eV on average, and was about as often too wide as too narrow.", "r²SCAN+U can choose the wrong magnetic order, or give one to a crystal that really has none."], "caution": "Some of these results are doubtful; see the notes after them.", "structure": {"cell": {"a": 8.181, "b": 12.36, "c": 11.261, "beta": 130.8}, "sites": [["Fe", "4e", 0.0082, 0.0288, 0.238], ["P", "4e", 0.0034, 0.7147, 0.8989], ["P", "4e", 0.3405, 0.505, 0.6568], ["P", "4e", 0.3497, 0.1507, 0.6], ["P", "4e", 0.3525, 0.6666, 0.2313], ["O", "4e", 0.0016, 0.6067, 0.8428], ["O", "4e", 0.0346, 0.1856, 0.1866], ["O", "4e", 0.1616, 0.2168, 0.5673], ["O", "4e", 0.2061, 0.5362, 0.6953], ["O", "4e", 0.2296, 0.7336, 0.0762], ["O", "4e", 0.2175, 0.6027, 0.2461], ["O", "4e", 0.2599, 0.0127, 0.9971], ["O", "4e", 0.2918, 0.0801, 0.474], ["O", "4e", 0.4627, 0.0936, 0.7613], ["O", "4e", 0.478, 0.1017, 0.2628], ["O", "4e", 0.4872, 0.7435, 0.8638]], "relaxed_in": "r²SCAN+U (U = 2.5 eV on Fe)", "starting_structure": "a calculated one from the Materials Project"}, "values": {"filled_shells": {"Fe 3d": {"electrons_per_atom": 6.1, "centre_eV": -3.29, "lower_mark_eV": -6.5, "upper_mark_eV": -0.4}, "P 3p": {"electrons_per_atom": 0.9, "centre_eV": -7.79, "lower_mark_eV": -11.2, "upper_mark_eV": -4.0}, "O 2p": {"electrons_per_atom": 4.7, "centre_eV": -5.58, "lower_mark_eV": -8.9, "upper_mark_eV": -3.2}}, "shares_within_0.3_eV_of_the_valence_band_top_percent": {"Fe 3d": 92, "O 2p": 6, "P 3p": 1, "the rest": 1}, "shares_within_0.3_eV_of_the_conduction_band_bottom_percent": {"Fe 3d": 90, "P 3p": 2, "O 2p": 2, "the rest": 6}, "shares_of_the_highest_filled_state_percent": {"Fe 3d": 91, "O 2p": 7, "P 3p": 1, "the rest": 1}, "shares_of_the_lowest_empty_state_percent": {"O 2p": 6, "P 3p": 1, "the rest": 93}}, "ground_state": {"method": "r²SCAN+U", "program": "our DFT code", "energy_above_hull_meV_per_atom": 0, "magnetic_order": "antiferromagnetic", "kind_of_order_is_decided_in_this_method": false}, "notes_on_the_results": {"notes": ["What a shell has below the lowest energy that is counted, as in the 2s bands of N, O and F, is left out, so its count can be short. That limit may run through a band here, so the marks and centres of P 3p may depend on it.", "The remaining notes are on the crystal's structure and ground state.", "The magnetic order is undecided, since the lowest states are too close to rank with confidence.", "The electrons with a U may settle in several states, and this is the lowest that a search found in this cell."]}, "run_times": {"this_property": ["Our DFT code, r²SCAN+U single point with density of states (64 atoms, 3×3×3 k-mesh, 245-point k-mesh for the density of states, spin-polarised): 15 min on 16 vCPUs (Intel Xeon)."]}}